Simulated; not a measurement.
{"formula": "Ta4InSnC2", "space_group": "P-6m2", "property": "electric field gradients and quadrupole couplings", "method": {"name": "r²SCAN", "program": "dft", "known_error": "In our tests on 74 crystals, 83 quadrupole couplings of various elements lay typically 10% from the measured ones, and within 25% four times in five, though small ones can be far off."}, "notes": ["The gradients are for atoms at rest. Vzz is the tensor's principal value of largest size. A coupling is the size of eQVzz/h, for the isotope's tabulated quadrupole moment Q (Stone, IAEA, INDC(NDS)-0833, 2021). A site's number counts its element's sites in the structure's order.", "Spin–orbit coupling is left out, which can move the gradients at and beside Ta, In and Sn. In our tests it moved some heavy elements' by next to nothing, and Bi's in Bi₂Se₃ by over half.", "The remaining notes are on the crystal's structure and ground state.", "r²SCAN puts grey tin, the reference for Sn, about 0.1 eV per atom too far below white tin, the metal (against the real difference in Mehl et al., arXiv:2010.07168). So a metal's formation energy can be about 0.1 eV too high for each Sn atom, as our fit to measured intermetallics also finds, with a wide scatter. That changes its energy above the hull only where elemental Sn is a competing phase."], "caution": "Some of these results are doubtful; see the notes after them.", "values": {"sites": {"Ta1": {"Vzz_1e21_V_per_m2": 7.61, "asymmetry": 0.0, "isotope": "181Ta", "quadrupole_coupling_size_MHz": 583, "highest_NQR_line_MHz": 125}, "Ta2": {"Vzz_1e21_V_per_m2": 9.06, "asymmetry": 0.0, "isotope": "181Ta", "quadrupole_coupling_size_MHz": 695, "highest_NQR_line_MHz": 149}, "In": {"Vzz_1e21_V_per_m2": -20.0, "asymmetry": 0.0, "Vzz_axis": "along c", "isotope": "115In", "quadrupole_coupling_size_MHz": 373, "highest_NQR_line_MHz": 62.1}, "Sn": {"Vzz_1e21_V_per_m2": -22.0, "asymmetry": 0.0}, "C": {"Vzz_1e21_V_per_m2": 0.11, "asymmetry": 0.0}}}, "structure": {"cell": {"a": 3.194, "c": 14.101}, "sites": [["Ta", "2g", 0, 0, 0.3357], ["Ta", "2h", "1/3", "2/3", 0.1693], ["In", "1a", 0, 0, 0], ["Sn", "1d", "1/3", "2/3", 0.5], ["C", "2i", "2/3", "1/3", 0.2521]], "relaxed_in": "r²SCAN", "starting_structure": "a calculated one from the Open Quantum Materials Database"}, "ground_state": {"method": "r²SCAN", "program": "dft", "energy_above_hull_meV_per_atom": 110, "magnetic_order": "none"}, "notes_on_the_results": {"notes": ["By Löwdin's projections, In's p orbital along the axis of Vzz holds 1.01 electrons, and the two across it 0.66 each on average. These counts move charge from anions to cations, so they compare only between sites with like neighbours, and to about 0.03 electron. In our tests such counts followed large changes of a gradient, but not always those of about 10%.", "At Ta1, Ta2, Sn and C, a coarser mesh of k-points may change the gradient by up to a quarter, or by 0.04 × 10²¹ V/m² where it is small."]}, "run_times": {"this_property": ["r²SCAN single point with electric field gradients (8 atoms, 4,056 k-points): 16 s on 16 vCPUs (Intel Xeon).", "r²SCAN single point with electric field gradients (8 atoms, 2,000 k-points): 36 s on 4 vCPUs (Intel Xeon).", "r²SCAN single point (8 atoms, 1,024 k-points): 31 s on 4 vCPUs (Intel Xeon).", "Together these used 8.7 vCPU-minutes."]}}